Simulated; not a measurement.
{"formula": "NaCHN4·H2O", "space_group": "Pmma", "property": "band gap under pressure", "method": {"name": "r²SCAN+rVV10, from cells of slightly less and more volume with the shape and atoms relaxed, at 0 K", "program": "dft", "known_error": "In our tests of r²SCAN on nine mostly stiff crystals without moments, the gap's dE/d ln V was on average 1.0 eV from the measured one and its dE/dP 7 meV per GPa, though a soft crystal's error per GPa can be many times that."}, "notes": ["Its molecules, chains or layers are only weakly bound to one another, so the modulus, and any slope per GPa, is rough.", "The remaining notes are on the crystal's structure and ground state.", "The gap in r²SCAN+rVV10 is typically 20 to 30% too narrow, by our tests."], "values": {"gap_slope_with_pressure_meV_per_GPa": -131, "gap_slope_with_log_volume_eV": 3.46, "least_direct_gap_slope_with_log_volume_eV": 3.43, "hydrostatic_bulk_modulus_GPa": 26.4}, "structure": {"cell": {"a": 6.236, "b": 5.798, "c": 5.548}, "sites": [["Na", "2a", 0, 0, 0], ["C", "2f", 0.25, 0.5, 0.006], ["O", "2e", 0.25, 0, 0.6819], ["N", "4k", 0.25, 0.31, 0.1411], ["N", "4k", 0.25, 0.3877, 0.3692], ["H", "2f", 0.25, 0.5, 0.8111], ["H", "4k", 0.25, 0.1356, 0.5757]], "relaxed_in": "r²SCAN+rVV10", "starting_structure": "a measured one from the Crystallography Open Database"}, "ground_state": {"method": "r²SCAN+rVV10", "program": "dft", "energy_above_hull_meV_per_atom": 197, "band_gap_eV": 5.05, "magnetic_order": "none"}, "notes_on_the_results": {"notes": ["With 2% less and more volume (steps of 0.02 in ln V), and the shape and atoms relaxed, the pressure changes by +0.56 and −0.50 GPa, which is a bulk modulus of 26.4 GPa. Each 1% of volume changes a by 0.61%, b by 0.10% and c by 0.30%.", "The r²SCAN+rVV10 gap changes by −71 meV when squeezed and by +68 meV when stretched, so dE/d ln V is 3.46 eV and dE/dP is −131.2 meV per GPa.", "The least direct gap changes by −70 meV when squeezed and by +67 meV when stretched, so its dE/d ln V is 3.43 eV and its dE/dP is −130.3 meV per GPa.", "The remaining notes are on the crystal's structure and ground state.", "Its volume ends 6% smaller than in the measured structure from which it began. The calculation leaves out thermal and zero-point expansion."]}, "run_times": {"this_property": ["r²SCAN+rVV10 relaxation in a fixed cell, 6 runs (20 atoms, 200 k-points): from 9 s (2 steps) to 18 s (8 steps) on 16 vCPUs (AMD EPYC), summing to 78 s.", "r²SCAN+rVV10 single point with band energies, 3 runs (20 atoms, bands at 43 k-points): from 6 s (54 k-points) to 7 s (48 k-points) on 16 vCPUs (AMD EPYC), summing to 19 s.", "Together these used 26 vCPU-minutes."]}}